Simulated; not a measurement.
{"formula": "CsH3P2O6", "space_group": "P-1", "property": "lattice thermal conductivity", "of": {"temperature_K": 600}, "method": {"name": "the phonons' Boltzmann equation with three-phonon, four-phonon and isotope scattering, and wave-like tunnelling between branches, on forces from r²SCAN", "program": "The DFT code, phono3py 4.13 and FourPhonon 1.3, with our own scripts for the force constants", "known_error": "In our tests near 300 K, some in PBEsol, crystals that were too anharmonic for this method or had imaginary modes came out at 0.3 to 4 times the measured value."}, "notes": ["The crystal is taken as perfectly ordered, and any mixing of its elements on one kind of site, as in a solid solution, would usually lower the conductivity, and greatly if their masses differ widely.", "Wavevectors q are in the reciprocal axes of the conventional cell.", "The remaining notes are on the crystal's structure and ground state.", "The gap in r²SCAN is typically 20 to 30% too narrow, by our tests."], "caution": "Some of these results are doubtful; see the notes after them.", "structure": {"cell": {"a": 7.468, "b": 7.588, "c": 7.822, "alpha": 88.66, "beta": 64.75, "gamma": 61.62}, "sites": [["Cs", "2i", 0.0403, 0.3026, 0.2704], ["H", "2i", 0.0901, 0.7945, 0.2584], ["H", "2i", 0.3841, 0.2107, 0.8257], ["H", "2i", 0.4585, 0.7097, 0.6775], ["P", "2i", 0.3482, 0.0323, 0.6356], ["P", "2i", 0.4552, 0.5712, 0.1435], ["O", "2i", 0.1384, 0.2105, 0.6382], ["O", "2i", 0.2398, 0.7944, 0.1977], ["O", "2i", 0.3446, 0.41, 0.876], ["O", "2i", 0.3353, 0.8346, 0.6458], ["O", "2i", 0.3828, 0.4503, 0.2873], ["O", "2i", 0.4002, 0.0672, 0.8009]], "relaxed_in": "r²SCAN", "starting_structure": "a calculated one from the Materials Project"}, "values": {"conductivity_W_per_m_K": null}, "ground_state": {"method": "r²SCAN", "program": "dft", "energy_above_hull_meV_per_atom": 38, "magnetic_order": "none"}, "notes_on_the_results": {"notes": ["The conductivity isn't settled, since the calculation gives its phonons a mean width of 21.0% of their frequencies, counting none as over 100%, which is too wide for the method, whose limit is 8%. That width may be the method's error, since the crystal has stiff bonds, with phonons up to 2933 cm⁻¹, and where such bonds swing, as in a molecular ion, this method can overstate four-phonon scattering. Without four-phonon scattering, whose calculated rates are unsure once they are so high, the mean width would be 7.6%. The fitted force constants give no imaginary phonon.", "The solution itself came to 1.34 W/(m K), as a mean over directions. That and the figures below may be far off, and count as no values. In our tests, crystals that were too anharmonic mostly came out at 0.4 to 0.9 times their measured conductivities, but CuI at 4 times. The force constants were fitted to the forces in 142 randomly displaced supercells, with Born charges found by perturbation theory with r²SCAN.", "By direction, the solution came to 1.49 W/(m K) along a, 1.82 along b and 0.84 along c, and its principal values are 0.73, 1.45 and 1.83. The lowest lies 5° from the normal to a and b.", "The heat capacity is 2.21 MJ/(m³ K). In displacements as large as classical thermal motion's, the cubic forces are 22% of the harmonic ones. The strongest bonds set that figure, which says little of a loosely held atom. Over all the modes, most of which carry little heat, the phonons' widths are on average 21.0% of their frequencies, and would be 7.6% without four-phonon scattering. Four-phonon collisions make 43% of the scattering of those that carry the heat.", "Half of the heat is carried by phonons below 33 cm⁻¹, and nine tenths below 438, in a spectrum that reaches 2933 and whose widest gap runs from 2317 to 2850. Half is carried by free paths of over 1.6 nm, in modes that hold 1.1% of the heat capacity. Half is carried by phonons that are faster than 1.7 km/s, and half by those that live longer than 1.1 ps. These medians follow whichever modes still carry the heat, so more scattering can raise them. Those figures are of the mean over directions. In the worst one, half of the heat is carried by modes that hold 0.55% of the heat capacity, and the carriers' velocities have a median component that way of 1.0 km/s, and their lifetimes a median of 1.1 ps. In the best, those are 1.3%, 1.3 km/s and 0.90 ps.", "By frequency, in steps of 50 cm⁻¹ from zero, the shares of the heat are 62, 10, 2, 2, 3, 3, 3, 1, 4 and 5%, with 4% above 500. By branch, counted from the lowest at each wavevector, the first 6 carry 21, 24, 15, 2, 1 and 1%, and the other 66 together 36%.", "These are the 8 modes with the largest shares of the heat on this mesh of 245 wavevectors, each with its number of equivalent wavevectors, its frequency, speed and lifetime, and their joint share: branch 2 at q = (1/7, 1/7, 0), ×2, 19 cm⁻¹, 2.3 km/s, 6.8 ps, 3.1%; branch 3 at q = (1/7, 0, 0), ×2, 32 cm⁻¹, 3.4 km/s, 3.0 ps, 3.0%; branch 2 at q = (0, 1/7, 0), ×2, 16 cm⁻¹, 2.2 km/s, 6.6 ps, 2.6%; branch 3 at q = (1/7, 0, 1/5), ×2, 26 cm⁻¹, 2.7 km/s, 2.7 ps, 2.2%; branch 1 at q = (0, 1/7, 0), ×2, 11 cm⁻¹, 1.7 km/s, 8.0 ps, 2.0%; branch 2 at q = (1/7, 0, 1/5), ×2, 20 cm⁻¹, 2.0 km/s, 4.0 ps, 1.8%; branch 3 at q = (1/7, 1/7, 0), ×2, 28 cm⁻¹, 3.5 km/s, 1.6 ps, 1.8%; branch 1 at q = (0, 0, 1/5), ×2, 12 cm⁻¹, 1.7 km/s, 5.5 ps, 1.7%. The modes nearest Γ also stand for the longer waves that the mesh misses, so their shares, and those of the lowest frequencies, depend on the mesh. The four-phonon rates are sampled at random, so the lifetime and share of a mode that is scattered mostly that way can be far off.", "It would be 14% higher without four-phonon scattering, the same with one isotope of each element, and the same by relaxation times, which treat every collision as resisting the flow. Tunnelling between modes gives 86% of it, or 1.2 W/(m K), which is left out of the shares of the heat above. Our own correction for the longest sound waves, which phono3py's mesh samples poorly, gives 2% of the conductivity. In grains of 100 nm, whose walls scatter every phonon, it is 1.33 W/(m K), or 99% as much. That includes 1.2 W/(m K) of tunnelling, which was calculated again with the walls' scattering added to the modes' widths. Of the heat in those grains, tunnelling aside, half is carried below 36 cm⁻¹ and nine tenths below 441, and the lowest three branches carry 58%. With tunnelling, the conductivity within such a grain is 1.48 W/(m K) along a, 1.81 along b and 0.84 along c. Tunnelling isn't calculated again for the mean values without four-phonon scattering and with one isotope of each element, but is held at 1.2 W/(m K).", "By the fitted force constants, the lowest optical mode at Γ is 45 cm⁻¹, with 91% of its kinetic energy on Cs; and the lowest mode of the waves that double the cell, at q = (0, 0, 1/2), is 25 cm⁻¹, with 55% of its kinetic energy on Cs, 31% on O and 13% on P. Under 40 cm⁻¹ the fit can be off by tens of cm⁻¹, and can hide a weak instability. A mode can be low because its atoms are heavy, so these shares needn't show which atom is held most loosely.", "At 600 K its phonons are strongly damped. Heat then also shifts their frequencies, which is left out, and can change the value by a third or more. The widths and the four-phonon share may be too high, and the conductivity too low, since the crystal has stiff bonds, with phonons up to 2933 cm⁻¹, and where such bonds swing, as in a molecular ion, this method can overstate four-phonon scattering. Hydrogen's zero-point motion is large, and its effect on the force constants is left out. In our test, r²SCAN gave LiH 1.5 times its measured conductivity, and NaH 3 times a pressed pellet's.", "A separate calculation of its harmonic spectrum, by frozen waves, found no imaginary mode at its own wavevectors."]}, "run_times": {"this_property": ["Drawing of randomly displaced supercells: 3 s on 4 vCPUs (AMD EPYC).", "r²SCAN single point, 144 runs: from 3 s (72 atoms, 4 k-points) to 23 s (120 atoms, 2×2×2 k-mesh) on 16 vCPUs, summing to 23 min.", "r²SCAN single point, 2 runs (120 atoms, 1 k-point): 11 s each on 4 vCPUs (AMD EPYC).", "r²SCAN DFPT permittivity and Born charges with their ground state (24 atoms, 3×3×3 k-mesh, further k-points of its own for the field's response): 15 s on 16 vCPUs (AMD EPYC).", "phono3py and FourPhonon, phonon Boltzmann transport with three-phonon scattering and randomly sampled four-phonon processes, after a fit of force constants to given forces (24 atoms, 245 three-phonon q-points): 18 min on 16 vCPUs (Intel Xeon).", "Together these used 11 vCPU-hours."]}}